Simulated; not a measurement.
{"formula": "Sc12Ni5Sb", "space_group": "Immm", "property": "magnetic ground state among collinear orders", "method": {"name": "r²SCAN", "program": "dft", "known_error": "On metals of V to Ni other than oxides and halides in our tests, it told rightly whether a magnet has a net moment or is an antiferromagnet in 82 of 96, made strong magnets' net moments 14% too large on average, and gave moments to 13 of 22 that have no magnetic order. Its competing phases and elements may have used any of our builds. Put on one zero, their energies agreed within 0.13 meV per atom in nine of ten, but about one magnetic run in fifty ended in another state."}, "notes": ["The moments are spins alone, and a site's is that within a sphere whose radius is about 0.4 of its atom's shortest bond.", "A label such as Sc2 counts that element's sites, in the structure's order.", "The values with spin–orbit coupling rest on a further run, with no atom moved and the spins started along c. All the others leave it out.", "The polarisation is averaged over about 0.1 eV.", "Moments that are too large can reverse the polarisation's sign, as they do in iron.", "In our tests r²SCAN made most magnetic metals' net moments too large, a few by over half. A weak moment can be several times too large, and even a large one may not be real."], "caution": "Some of these results are doubtful; see the notes after them.", "structure": {"cell": {"a": 8.71, "b": 8.829, "c": 9.23}, "sites": [["Sc", "8l", 0, 0.1985, 0.2144], ["Sc", "8m", 0.3011, 0, 0.321], ["Sc", "8n", 0.2887, 0.1799, 0], ["Ni", "2a", 0, 0, 0], ["Ni", "4g", 0, 0.3596, 0], ["Ni", "4j", 0.5, 0, 0.1303], ["Sb", "2c", 0.5, 0.5, 0]], "relaxed_in": "r²SCAN", "starting_structure": "a calculated one from the Alexandria database"}, "values": {"magnetic_order": "ferromagnetic", "kind_of_order_is_decided_in_this_method": false, "net_moment_μB_per_formula_unit": 1.38, "magnetisation_T": 0.045, "site_moments_μB": {"Sc2": 0.05, "Sc3": 0.08, "Ni1": 0.28}, "spin_polarisation_at_fermi_level_percent": 11, "with_spin_orbit": {"sizes_of_spin_moments_μB": {"Ni": {"from": 0.0, "to": 0.31}}, "net_spin_moment_μB_per_formula_unit": 1.5}, "without_it_on_the_same_k_points": {"sizes_of_spin_moments_μB": {"Ni": {"from": 0.0, "to": 0.31}}, "net_spin_moment_μB_per_formula_unit": 1.51}, "list_of_orders": [{"order": "parallel spins", "energy_meV_per_magnetic_atom": 0}, {"order": "spins opposed in 1/4 of the Ni1–Ni1 pairs at 7.73 Å", "energy_meV_per_magnetic_atom": 0.9}, {"order": "spins opposed in all of the Ni1–Ni1 pairs at 7.73 Å", "energy_meV_per_magnetic_atom": 3.9}, {"order": "spins opposed in half of the Ni1–Ni1 pairs at 7.73 Å (0.2 μB on Ni)", "energy_meV_per_magnetic_atom": 24}]}, "ground_state": {"method": "r²SCAN", "program": "dft", "energy_above_hull_meV_per_atom": 0}, "notes_on_the_results": {"notes": ["By their coarse meshes of k-points, the list's energies can be several meV off.", "The magnetic order is undecided, since the lowest states are too close to rank with confidence. One of them has opposed spins and no net moment, and the values are for another.", "No state is clearly lower than this one, of those found from five collinear starts. The list's distances and energies, per magnetic atom, are from rougher runs with fewer k-points, on the structure relaxed from parallel spins. With the full k-points, and relaxed only where that promised a gain, the best other state lies 0.9 meV per magnetic atom lower. That is so slight that parallel spins are shown by convention. Most of the moment lies outside the spheres of the atoms that count as magnetic, so these energies aren't couplings between those atoms' spins. The list leaves out the state without moments, which lies at +25. The atoms that count as magnetic here are 1/5 of the Ni."]}}